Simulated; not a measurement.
{"formula": "NaSb", "space_group": "P2_1/c", "property": "the gap and the moments in a hybrid functional", "method": {"name": "a hybrid functional, starting from the crystal as relaxed in r²SCAN+rVV10", "program": "dft", "settings": {"hybrid": "PBE0"}, "run_in": "PBE0", "as_run": ["The DFT code calculated the crystal as relaxed in r²SCAN+rVV10, with no atom moved, in PBE0, which has 25% exact exchange at every range, with the rest of exchange and correlation from PBE."], "in_general": "Bands and any moments are made self-consistent in the hybrid from the ground state's magnetic order, with atoms held and without spin–orbit coupling. The less a crystal screens, the more exact exchange it needs. In our tests against 125 nonmagnetic solids' measured gaps, HSE06 was mostly nearer where PBE0 gave under 5 eV, which averaged 0.5 too wide. PBE0 was nearer above. Beyond 6.5 eV both fell short. The DFT code gives the levels and the moments, and our own scripts find the band edges among them."}, "notes": ["The DFT code calculated the crystal as relaxed in r²SCAN+rVV10, with no atom moved, in PBE0, which has 25% exact exchange at every range, with the rest of exchange and correlation from PBE."], "structure": {"cell": {"a": 6.731, "b": 6.299, "c": 12.37, "beta": 117.12}, "sites": [["Na", "4e", 0.23, 0.0999, 0.3263], ["Na", "4e", 0.233, 0.6625, 0.5404], ["Sb", "4e", 0.2911, 0.1617, 0.6036], ["Sb", "4e", 0.3049, 0.598, 0.2966]], "relaxed_in": "r²SCAN+rVV10", "starting_structure": "a measured one from the Crystallography Open Database"}, "values": {"band_gap_by_PBE0_in_eV": 1.5}, "notes_on_the_results": {"notes": ["Band gap (PBE0): 1.50 eV, indirect, from a point near k = (0.45, 0.39, 0.03) to a point near k = (0.26, 0, −0.06). The least direct gap is 1.71 eV, at a point near k = (0.25, 0, 0.04). r²SCAN+rVV10's own gap is 0.69 eV, and its least direct gap is 0.88 eV. Here k is in the reciprocal axes of the conventional cell."]}, "run_times": {"this_calculation": ["PBE0 single point (16 atoms, 36 k-points): 18 s on 32 vCPUs (AMD EPYC).", "PBE0 single point with band energies (16 atoms, 36 k-points, bands at 8 k-points): 34 s on 32 vCPUs (AMD EPYC).", "Together these used 28 vCPU-minutes."]}}